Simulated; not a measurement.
{"formula": "Sr2LaMn3O9", "space_group": "C2/c", "property": "Bader charges", "method": {"name": "r²SCAN+U (U = 1.7 eV on Mn), with Bader's analysis of the density", "program": "our DFT code", "known_error": "In our tests on over 100 crystals, our DFT code's and VASP's mean charges of an element differed by 0.01 e in the median, and by about 0.3 e at most, in perchlorates, where our DFT code's match a calculation with all the electrons."}, "notes": ["A Bader charge is not an oxidation state: in a salt it's usually smaller, and in an alloy it also counts how the atoms share the space.", "Our own script averages the atoms' charges, and gives any maximum of the density on a bond between two like atoms of a non-metal or metalloid to those atoms.", "Electrons between the atoms, as in an electride, count as an atom's unless the density has a maximum there.", "The remaining notes are on the crystal's structure and ground state.", "r²SCAN+U can choose the wrong magnetic order, or give one to a crystal that really has none."], "caution": "The crystal's structure or ground state is in some doubt; see the notes after the results.", "values": {"mean_charges_e": {"Sr": 1.62, "La": 2.17, "Mn": 1.95, "O": -1.25}, "mean_basin_volumes_Å3": {"Sr": 14.9, "La": 16.9, "Mn": 6.8, "O": 11.5}}, "structure": {"cell": {"a": 9.327, "b": 5.497, "c": 13.296, "beta": 88.86}, "sites": [["Sr", "8f", 0.1666, 0.5039, 0.417], ["La", "4e", 0, 1.008, 0.25], ["Mn", "4a", 0, 0, 0], ["Mn", "8f", 0.1669, 0.5044, 0.1652], ["O", "4e", 0, 0.4683, 0.25], ["O", "8f", 0.0703, 0.2387, 0.5934], ["O", "8f", 0.0937, 0.2573, 0.0816], ["O", "8f", 0.1652, 0.0387, 0.4151], ["O", "8f", 0.2369, 0.2325, 0.7554]], "relaxed_in": "r²SCAN+U (U = 1.7 eV on Mn)", "starting_structure": "a guess, made by putting other elements into another crystal's structure, and relaxing or resizing it with learned potentials"}, "ground_state": {"method": "r²SCAN+U", "program": "our DFT code", "energy_above_hull_meV_per_atom": 3, "magnetic_order": "antiferromagnetic"}, "notes_on_the_results": {"notes": ["The remaining notes are on the crystal's structure and ground state.", "Against the structure on which the magnetic orders were first compared, the lowest one's relaxation strains the crystal by up to 1.3% and shifts atoms by up to 0.15 Å.", "The crystal comes out as a metal with its U, which suits insulators: a U favours moments, and an order of charges or orbitals that would open a gap can be missed."]}, "run_times": {"this_property": ["Our DFT code, r²SCAN+U single point with Bader charges (60 atoms, 60 k-points, spin-polarised): 4.9 min on 16 vCPUs (AMD EPYC)."]}}